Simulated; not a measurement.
{"formula": "LaY3Sc4O12", "space_group": "Pm", "property": "lattice thermal conductivity", "of": {"temperature_K": 600}, "method": {"name": "the phonons' Boltzmann equation with three-phonon, four-phonon and isotope scattering, and wave-like tunnelling between branches, on forces from r²SCAN", "program": "The DFT code, phono3py 4.13 and FourPhonon 1.3, with our own scripts for the force constants", "known_error": "In our test of r²SCAN near 300 K on 7 crystals with such strongly damped phonons, it was typically a factor of 1.4 from the measured value, and mostly too low."}, "notes": ["La and Y are ordered here on sites with like surroundings, over which a real sample may mix them at random. The conductivity is the ordered model's. Scattering by disorder is left out, so the disordered alloy's may be several times lower, above all where it mixes unlike masses.", "The conductivity is a mean over directions, for the perfect lattice as it is at 0 K, whether or not that survives to this temperature.", "The force constants were fitted to the forces in 142 randomly displaced supercells, with Born charges found by perturbation theory with r²SCAN.", "The strongest bonds set the cubic forces' share, which says little of a loosely held atom.", "The carriers' medians are weighted by the heat that each mode carries, and that of the free path needn't be the product of the other two. These medians follow whichever modes still carry the heat, so more scattering can raise them.", "Branches are counted from the lowest at each wavevector.", "The phonons' mesh has 315 wavevectors, and a listed mode's share of the heat is that of all its equivalent wavevectors together. The modes nearest Γ also stand for the longer waves that the mesh misses, so their shares, and those of the lowest frequencies, depend on the mesh. The four-phonon rates are sampled at random, so the lifetime and share of a mode that is scattered mostly that way can be far off.", "Tunnelling between branches is in the conductivity, and is left out of the shares of the heat and of the medians.", "An element's sites are numbered in the order in which the structure lists them.", "Wavevectors q are in the reciprocal axes of the conventional cell.", "The remaining notes are on the crystal's structure and ground state.", "The gap in r²SCAN is typically 20 to 30% too narrow, by our tests."], "caution": "Some of these results are doubtful; see the notes after them.", "values": {"conductivity_W_per_m_K": 1.8, "conductivity_by_axis_W_per_m_K": {"a": 1.9, "b": 1.7, "c": 1.9}, "isotopically_pure_conductivity_W_per_m_K": 1.8, "conductivity_in_100_nm_grains_W_per_m_K": 1.6, "conductivity_by_axis_within_one_100_nm_grain_W_per_m_K": {"a": 1.7, "b": 1.6, "c": 1.7}, "frequency_below_which_heat_is_carried_in_100_nm_grains_cm-1": {"50%": 69, "90%": 354}, "percent_of_heat_by_the_lowest_three_branches_in_100_nm_grains": 66, "lattice_thermal_diffusivity_mm2_per_s": 0.59, "isochoric_heat_capacity_MJ_per_m3_K": 3.1, "heat_carriers": {"median_free_path_nm": 13, "median_speed_km_per_s": 3.5, "median_lifetime_ps": 2.5, "percent_of_heat_capacity_that_carries_half_the_heat": 0.29}, "frequency_below_which_heat_is_carried_cm-1": {"50%": 63, "90%": 328}, "percent_of_heat_by_frequency_cm-1": {"0 to 50": 28, "50 to 100": 45, "100 to 150": 4, "150 to 200": 4, "200 to 250": 4, "250 to 300": 5, "300 to 350": 3, "350 to 400": 3, "400 to 450": 2, "over 450": 4}, "percent_of_heat_by_branch": {"1": 19, "2": 25, "3": 27, "4": 1, "5": 1, "6": 0, "7 to 60": 27}, "modes_that_carry_the_most_heat": [{"branch": 3, "at": "q = (0, 0, 1/7)", "equivalent_wavevectors": 2, "frequency_cm-1": 64, "speed_km_per_s": 7.1, "lifetime_ps": 7.6, "percent_of_heat": 8.0}, {"branch": 3, "at": "q = (1/9, 0, 0)", "equivalent_wavevectors": 2, "frequency_cm-1": 51, "speed_km_per_s": 7.3, "lifetime_ps": 7.9, "percent_of_heat": 6.7}, {"branch": 3, "at": "q = (0, 1/5, 1/7)", "equivalent_wavevectors": 4, "frequency_cm-1": 86, "speed_km_per_s": 6.1, "lifetime_ps": 2.5, "percent_of_heat": 3.2}, {"branch": 2, "at": "q = (0, 0, 1/7)", "equivalent_wavevectors": 2, "frequency_cm-1": 37, "speed_km_per_s": 4.3, "lifetime_ps": 8.1, "percent_of_heat": 3.1}, {"branch": 1, "at": "q = (1/9, 0, 0)", "equivalent_wavevectors": 2, "frequency_cm-1": 27, "speed_km_per_s": 3.8, "lifetime_ps": 12, "percent_of_heat": 2.8}, {"branch": 1, "at": "q = (0, 1/5, 0)", "equivalent_wavevectors": 2, "frequency_cm-1": 33, "speed_km_per_s": 3.8, "lifetime_ps": 8.3, "percent_of_heat": 2.6}, {"branch": 3, "at": "q = (1/9, 1/5, 0)", "equivalent_wavevectors": 4, "frequency_cm-1": 74, "speed_km_per_s": 5.9, "lifetime_ps": 2.2, "percent_of_heat": 2.6}, {"branch": 2, "at": "q = (0, 1/5, 0)", "equivalent_wavevectors": 2, "frequency_cm-1": 37, "speed_km_per_s": 4.3, "lifetime_ps": 6.3, "percent_of_heat": 2.5}], "heat_capacity_weighted_anharmonic_linewidth_percent_of_frequency": 7.9, "cubic_forces_at_classical_thermal_displacements_percent_of_harmonic": 19, "four_phonon_percent_of_heat_carrying_phonons_scattering": 23, "tunnelling_percent_of_conductivity": 45}, "structure": {"cell": {"a": 5.485, "b": 7.959, "c": 5.741, "beta": 90.03}, "sites": [["La", "1a", -0.0026, 0, -0.0031], ["Y", "1a", 0.4645, 0, 0.5071], ["Y", "1b", 0.5029, 0.5, 0.3874], ["Y", "1b", 0.9655, 0.5, 0.8802], ["Sc", "2c", 0.4833, 0.255, 0.9462], ["Sc", "2c", 0.9872, 0.2538, 0.4437], ["O", "1a", 0.5825, 0, 0.8931], ["O", "1a", 0.8588, 0, 0.4116], ["O", "1b", 0.115, 0.5, 0.5], ["O", "1b", 0.3539, 0.5, 0.0059], ["O", "2c", 0.1847, 0.1944, 0.7431], ["O", "2c", 0.3008, 0.1888, 0.2579], ["O", "2c", 0.6844, 0.3206, 0.645], ["O", "2c", 0.7941, 0.3178, 0.139]], "relaxed_in": "r²SCAN", "starting_structure": "a calculated one from the Materials Project"}, "ground_state": {"method": "r²SCAN", "program": "dft", "energy_above_hull_meV_per_atom": 20, "magnetic_order": "none"}, "notes_on_the_results": {"notes": ["The conductivity would be 20% higher without four-phonon scattering, and unchanged in the relaxation-time approximation.", "Our own correction for the longest sound waves, which phono3py's mesh samples poorly, gives 11% of the conductivity.", "The grains' walls are taken to scatter every phonon. The conductivity in grains includes 0.82 W/(m K) of tunnelling, which was calculated again with the walls' scattering added to the modes' widths. The values by axis within one grain include tunnelling.", "Tunnelling isn't calculated again for the mean values without four-phonon scattering and with one isotope of each element, but is held at 0.82 W/(m K).", "By the fitted force constants, the lowest optical mode at Γ is 97 cm⁻¹, with 47% of its kinetic energy on Y (20% on Y3 and 19% on Y2), 33% on O (16% on O5), 11% on La and 10% on Sc; and the lowest mode of the waves that double the cell, at q = (1/2, 0, 1/2), is 45 cm⁻¹, moving the atoms mostly along b, with 60% of its kinetic energy on Y (30% on Y2 and 27% on Y1), 24% on O (11% on O7 and 11% on O6) and 10% on Sc. A mode can be low because its atoms are heavy, so these shares needn't show which atom is held most loosely.", "At 600 K its phonons are strongly damped. Heat then also shifts their frequencies, which is left out, and can change the value by a third or more.", "A separate calculation of its harmonic spectrum, by frozen waves, found no imaginary mode at its own wavevectors."]}, "run_times": {"this_property": ["Drawing of randomly displaced supercells: 3 s on 4 vCPUs (AMD EPYC).", "r²SCAN single point, 129 runs: from 17 s (60 atoms, 6 k-points) to 3.0 min (100 atoms, 2×2×2 k-mesh) on 4 vCPUs, summing to 95 min.", "r²SCAN single point, 17 runs: from 6 s (80 atoms, 4 k-points) to 21 s (100 atoms, 6 k-points) on 16 vCPUs, summing to 3.4 min.", "r²SCAN DFPT permittivity and Born charges with their ground state (20 atoms, 36 k-points, further k-points of its own for the field's response): 51 s on 4 vCPUs (Intel Xeon 6975P-C).", "phono3py and FourPhonon, phonon Boltzmann transport with three-phonon scattering and randomly sampled four-phonon processes, after a fit of force constants to given forces (20 atoms, 315 three-phonon q-points): 10 min on 16 vCPUs (AMD EPYC).", "Together these used 10 vCPU-hours."]}}